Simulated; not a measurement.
{"formula": "Y6Sb3AsS2", "space_group": "C2/m", "property": "relaxed structure and formation energy", "method": {"name": "r²SCAN+rVV10", "program": "dft"}, "notes": ["A learned potential took the relaxation's first steps, and DFT finished it. No distortion of lower symmetry was looked for, except any that an order of spins or orbitals brings, so the crystal may be unstable against one.", "The values with spin–orbit coupling rest on a further run, with no atom moved. All the others leave it out.", "The hull is built from a list of measured and predicted phases of these elements, in the same method. Most of those were relaxed by a learned potential and then loosely by DFT, which in a few left the potential's cell as it was.", "In our tests the cohesive energies of 22 transition metals missed by 0.4 eV per atom on average, and a compound carries its elements' errors in proportion.", "The states at the Fermi level are averaged over about 0.1 eV.", "A label such as Y1 counts that element's sites, in the structure's order.", "Our list of phases has no other structure of this formula, so none was compared."], "structure": {"cell": {"a": 7.219, "b": 12.503, "c": 7.247, "beta": 109.39}, "sites": [["Y", "4i", 0.2436, 0, 0.731], ["Y", "8j", 0.244, 0.3333, 0.7321], ["Sb", "2a", 0, 0, 0], ["Sb", "4g", 0, 0.3337, 0], ["As", "2d", 0, 0.5, 0.5], ["S", "4h", 0, 0.1664, 0.5]], "relaxed_in": "r²SCAN+rVV10", "before_relaxation": {"source": "a calculated one from the Alexandria database", "space_group": "C2/m", "cell": {"a": 7.25, "b": 12.564, "c": 7.294, "beta": 109.32}, "sites": [["Y", "4i", 0.2421, 0, 0.7294], ["Y", "8j", 0.2438, 0.333, 0.7311], ["Sb", "2a", 0, 0, 0], ["Sb", "4g", 0, 0.334, 0], ["As", "2d", 0, 0.5, 0.5], ["S", "4h", 0, 0.1666, 0.5]]}}, "values": {"formation_energy_eV_per_atom": -1.751, "energy_above_hull_meV_per_atom": 38, "cohesive_energy_eV_per_atom": 5.39, "band_gap_eV": 0.0, "states_at_fermi_level_per_eV_per_atom": 0.29, "unenhanced_sommerfeld_coefficient_mJ_per_K2_per_mol_of_atoms": 0.69, "density_g_per_cm3": 5.59, "volume_Å3_per_atom": 25.71, "magnetic_order": "none", "formation_energy_with_spin_orbit_eV_per_atom": -1.752, "band_gap_with_spin_orbit_eV": 0.0, "states_at_fermi_level_with_spin_orbit_per_eV_per_atom": 0.29, "dimensions_of_bonding": 3, "is_polar": false, "nearest_neighbours_Å": {"Y–As": 2.88, "Y–S": 2.88, "Y–Sb": 3.02}, "neighbours": {"Y1": "2 S at 2.88 Å, 1 As at 2.88 Å and 3 Sb at 3.03 Å", "Y2": "2 S at 2.88 Å, 1 As at 2.88 Å and 3 Sb (2 at 3.02 and 1 at 3.03 Å)", "Sb1": "6 Y (4 at 3.02 and 2 at 3.03 Å) [octahedron]", "Sb2": "6 Y (2 at 3.02 and 4 at 3.03 Å) [octahedron, angles 87 to 93°]", "As": "6 Y at 2.88 Å [AsY₆ octahedron]", "S": "6 Y at 2.88 Å [SY₆ octahedron]"}, "shortest_distances_of_other_pairs_Å": {"Y–Y": 3.97}, "lowest_mixture_of_other_formulas": [{"formula": "YSb", "space_group": "Fm-3m", "share_of_atoms": 0.5, "formation_energy_eV_per_atom": -1.405, "structure_is_from": "the Materials Project"}, {"formula": "Y3AsS2", "space_group": "Immm", "share_of_atoms": 0.5, "formation_energy_eV_per_atom": -2.174, "structure_is_from": "Alexandria"}], "energy_above_that_mixture_meV_per_atom": 38}, "notes_on_the_results": {"notes": ["Through its 1 As and 2 S, each Y shares edges with 3 Y, and corners with 9 Y (Y–S/As–Y 93 to 180°). That count leaves out Sb.", "The formation energy is relative to hcp Y (ferromagnetic in r²SCAN+rVV10, unlike the real metal; the moments lower that metal by about 40 meV per Y atom), rhombohedral Sb, grey As and orthorhombic S₈.", "No lower state came from starting with parallel spins."], "on_the_method": {"known_error": "On compounds with a large volume per atom in our tests, it missed measured formation enthalpies by 0.06 eV per atom and volumes by 1.7% on average. Its competing phases and elements may have used any of our builds. Put on one zero, their energies agreed within 0.13 meV per atom in nine of ten, but about one magnetic run in fifty ended in another state."}}, "run_times": {"relaxation_and_ground_state": ["The learned potential PET-MAD, first guess at the structure, which DFT may not use (12 atoms): 9 s on 4 vCPUs (AMD EPYC).", "r²SCAN+rVV10 single point, 2 runs (12 atoms): 9 s (96 k-points, light settings) and 20 s (36 k-points, spin-polarised) on 4 vCPUs (AMD EPYC).", "r²SCAN+rVV10 single point, 3 runs (12 atoms): from 7 s (96 k-points, spin-polarised, light settings) to 15 s (288 k-points) on 16 vCPUs (AMD EPYC), summing to 30 s.", "r²SCAN+rVV10 relaxation (12 atoms, 5×5×5 k-mesh, 5 steps): 13 s on 16 vCPUs (AMD EPYC).", "r²SCAN+rVV10 single point with band energies (12 atoms, 160 k-points, bands at 241 k-points): 19 s on 16 vCPUs (AMD EPYC).", "r²SCAN+rVV10 single point with density of states (12 atoms, 63 k-points, 504-point k-mesh for the density of states): 16 s on 16 vCPUs (AMD EPYC).", "r²SCAN+rVV10+SOC single point with density of states (12 atoms, 63 k-points, 504-point k-mesh for the density of states): 49 s on 16 vCPUs (AMD EPYC).", "Together these used 36 vCPU-minutes."]}}